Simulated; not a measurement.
{"property": "binding energies and charge levels of a defect pair", "host": "bixbyite In₂O₃", "formula": "In2O3", "space_group": "Ia-3", "defect": "Hf on a site of In next to Ti on a site of In", "symbol": "Hf_In–Ti_In", "method": "The defects' values and the gaps are calculated by DFT, and not measured. The main ones are the hybrid HSE06's, with PBE0's and r²SCAN's beside them where those were obtained. The program is the DFT code, a plane-wave PAW code, at 420 eV, with one mean-value k-point in each supercell. In every functional the cell is held at r²SCAN's lattice, and the host's sites and the distances between them are r²SCAN's. At each charge r²SCAN relaxed many starts in the small cell (sites, bonds made or broken, spins and random moves), and the best of those in the main cell. HSE06 then relaxed the best few at the charges that might be stable, with further starts where a carrier might settle on one atom. PBE0, whose gap is wider, relaxed HSE06's lowest states again. Charged cells have Kumagai and Oba's correction (Phys. Rev. B 89, 195205), by our own code, with the static permittivity. Band edges are the perfect crystal's in the same functional, a hybrid's from a coarse mesh plus r²SCAN's change to a fine one, and they aren't shifted to the measured gap. As a check of the size, r²SCAN's lowest structures were relaxed again in the large cell. There is no spin–orbit coupling, dispersion term or vibrational energy. Each run's spin is collinear and fixed. Open shells with no net spin were tried only on dangling bonds in a covalent crystal, or where some moments had turned over by themselves. Holes on separate anions were mostly tried only with parallel spins, so their net spin is undecided.", "known_error": "Against 60 measured levels of pairs, most of them in Si and none a deep one in an oxide, this method's HSE06 missed by 0.09 eV on average and by at most 0.42, so close levels or spins may be in the wrong order, and 14 of the 60 came out metastable or at or beyond a band's edge. Against 18 measured binding energies HSE06 missed by 0.21 eV on average and by at most 0.74, nearly always binding too strongly. Other functionals' values weren't checked against measurements. Levels in wide-gap oxides and nitrides are probably less sure, since they move with the share of exact exchange. The large cell moved about 95% of r²SCAN's levels and bindings by 0.09 eV or less, though it tends to move a layered host's further. Searching 61 defects again, with three times the random moves, found a lower state in HSE06 for 5 of them, by 0.2 to 0.5 eV, and at 7 of 183 stable charges.", "definitions": "The two parts are nearest neighbours of their kinds of site, and an interstitial lies beside its partner or on an atom beside it. A binding energy is the separate parts' energy less the pair's, so it's positive where they attract. At a fixed charge the parts share it in the cheapest way that their counted states allow, which may leave a hole (h⁺) or an electron (e⁻) to the crystal. At a given Fermi level each has its own stable charge, and electrons come and go at that level. A neutral defect is the lowest of its neutral state and its charged ones with their carriers given to the crystal, at the band's edge or self-trapped. Each charge has the lowest sites, shape and spin that were found for it, so a level may join states on unlike sites. Levels are thermodynamic. Stable charges, structures and unlabelled values are HSE06's. A level at or just beyond an edge is of a localised state, and may lie inside the real gap, above all where HSE06's is too narrow. Another functional's values are for the same charges, from its own valence band, and may lie outside its own gap. They're left out where no such state was obtained in it, or its lowest isn't counted. A state isn't counted if a carrier has over 30% of its weight spread on the far half of the atoms, so shallow, hydrogen-like levels are missing, and such a donor or acceptor shows as charged across the gap. Nor is one in which the host breaks down at an extreme charge, by joining its anions with more holes than the parts bring or by further atoms leaving their sites, though most that have a milder charge's shape do count, as do most pairs with v_O at +2. Such states weren't searched in full. A state's energy is its cell's less the perfect cell's, with its electrons exchanged at the valence band's top and no reservoir for its atoms. Its nearest atoms are in Å from its middle. An atom's moment is the spin in its share of the cell, which can be a neighbour's dangling bond's. A small v is a vacancy.", "notes_with_values_in_HSE06_unless_they_name_another_method": ["Some of these results are doubtful; see the notes after them."], "band_gap_eV": {"HSE06": 2.6, "PBE0": 3.3, "r2SCAN": 1.66}, "binding_energies": {"at_fixed_charge": [{"reaction": "Hf_In(+1) + Ti_In(+1) → Hf_In–Ti_In(+2)", "binding_eV": {"HSE06": -0.24, "PBE0": -0.24, "r2SCAN": -0.24, "r2SCAN_in_the_large_cell": -0.25}}], "by_fermi_level_in_HSE06": [{"fermi_level": "the host's own trapped hole's", "reaction": "Hf_In(+1) + Ti_In(+1) → Hf_In–Ti_In(+2)", "doubt": "Undecided, since in HSE06 it would move by -0.7 eV with the rearranged states that aren't counted.", "binding_eV": {"HSE06": -0.24}}, {"fermi_level": "mid-gap", "reaction": "Hf_In(+1) + Ti_In(+1) → Hf_In–Ti_In(+2)", "binding_eV": {"HSE06": -0.24}}, {"fermi_level": "the conduction band's bottom", "reaction": "Hf_In(+1) + Ti_In(+1) → Hf_In–Ti_In(+2)", "binding_eV": {"HSE06": -0.24}}], "between_neutral_defects_in_HSE06": {"binding_eV": {"HSE06": -0.24}, "with_their_carriers_in_the_crystal": ["Hf_In–Ti_In(+2)", "Hf_In(+1)", "Ti_In(+1)"]}, "further_apart_in_r2SCAN": {"charge": 2, "about": "Some pairings beyond nearest neighbours, on the nearest pair's kinds of site, each relaxed once at its spin, with no search. A negative energy means that it's bound more strongly.", "pairings": [{"sites_apart_Å": 5.08, "energy_above_the_nearest_pair_eV": {"r2SCAN": 0.03}}, {"sites_apart_Å": 5.08, "energy_above_the_nearest_pair_eV": {"r2SCAN": 0.09}}, {"sites_apart_Å": 5.13, "energy_above_the_nearest_pair_eV": {"r2SCAN": 0.04}}, {"sites_apart_Å": 5.13, "energy_above_the_nearest_pair_eV": {"r2SCAN": 0.06}}]}}, "stable_charges_in_HSE06": [2], "charge_transition_levels": [], "parts_alone": {"Hf_In": {"stable_charges_in_HSE06": [1], "charge_transition_levels": []}, "Ti_In": {"stable_charges_in_HSE06": [1], "charge_transition_levels": []}}, "states": [{"method": "HSE06", "charge": 2, "stable_for_fermi_levels_eV": [0.0, 2.6], "net_spin_μB": 0, "structure": "One Hf lies on a 6-fold site of In, with 6 O at 2.06 to 2.20 Å. One Ti lies on a 6-fold site of In, with 6 O at 1.88 to 2.25 Å. Those two atoms are 3.35 Å apart.", "energy_eV": {"HSE06": -7031.959}, "of_which_Kumagai_Oba_correction_eV": 0.636, "nearest_atoms": ["Hf 1.09 -1.27 -0.14", "Ti -1.09 1.27 0.14", "O -1.92 2.22 -1.24", "O 0.14 2.61 0.81", "O -0.16 0.20 -1.21", "O -2.26 -0.16 0.82", "O 2.60 -2.19 0.90", "O 2.57 -0.36 -1.24", "O 0.40 -2.53 -1.65", "O 0.37 0.02 1.33", "O -2.44 2.39 1.36", "O -0.09 -2.68 1.01"], "next_state_found": {"method": "HSE06", "higher_by_eV": {"HSE06": 0.08}, "net_spin_μB": 0, "structure": "One Hf lies on a 6-fold site of In, with 6 O at 2.05 to 2.17 Å. One Ti lies on a 6-fold site of In, with 6 O at 1.92 to 2.14 Å. Those two atoms are 3.83 Å apart."}}], "search": {"charges_tried": [0, 1, 2, 3], "r2SCAN_relaxations_in_the_small_cell": 201, "r2SCAN_relaxations_in_the_main_cell": 8, "HSE06_relaxations": 3}, "host_crystal": {"lattice": "relaxed in r²SCAN", "primitive_cell_Å": ["5.0785 5.0785 5.0785", "5.0785 -5.0785 -5.0785", "-5.0785 5.0785 -5.0785"], "atoms_Å": ["In 0.0000 0.0000 0.0000", "In 0.0000 5.0785 0.0000", "In 0.0000 0.0000 -5.0785", "In 5.0785 0.0000 0.0000", "In -2.1945 5.0785 -2.5393", "In 7.2731 0.0000 -2.5393", "In 2.1945 0.0000 -2.5393", "In 2.8840 5.0785 -2.5393", "In 2.5393 2.8840 0.0000", "In 2.5393 2.1945 -5.0785", "In 7.6178 2.1945 0.0000", "In -2.5393 2.8840 -5.0785", "In 0.0000 2.5393 -7.2731", "In 5.0785 2.5393 2.1945", "In 5.0785 2.5393 -2.8840", "In 0.0000 2.5393 -2.1945", "O 0.9685 1.4232 -3.7361", "O 4.1100 3.6553 -1.3424", "O -0.9685 3.6553 -3.7361", "O 6.0471 1.4232 -1.3424", "O 0.9685 8.7339 -1.3424", "O 4.1100 -3.6553 -3.7361", "O -0.9685 6.5017 -1.3424", "O 6.0471 -1.4232 -3.7361", "O 1.3424 6.0471 -3.6553", "O 3.7361 -0.9685 -1.4232", "O 1.3424 4.1100 -1.4232", "O 3.7361 0.9685 -3.6553", "O 3.7361 6.0471 3.6553", "O 1.3424 -0.9685 -8.7339", "O 3.7361 4.1100 1.4232", "O 1.3424 0.9685 -6.5017", "O 1.4232 6.4210 0.9685", "O 3.6553 -1.3424 -6.0471", "O 3.6553 6.4210 -0.9685", "O 1.4232 -1.3424 -4.1100", "O 3.6553 3.7361 -4.1100", "O 1.4232 1.3424 -0.9685", "O 1.4232 3.7361 -6.0471", "O 3.6553 1.3424 0.9685"], "static_permittivity_in_r2SCAN_xx_yy_zz": [10.5, 10.5, 10.5], "supercells": {"small": {"atoms": 80, "nearest_image_Å": 10.2}, "main": {"atoms": 160, "nearest_image_Å": 14.4, "matrix": [[-1, 1, 0], [-1, -1, -2], [-1, -2, -1]], "k_point": [-0.02, 0.52, -0.25]}, "large": {"atoms": 320, "nearest_image_Å": 17.6}}}, "notes_on_the_results": {"notes_with_values_in_HSE06_unless_they_name_another_method": ["Ti_In(+3) has a state in which atoms of the host have joined or left their sites to take the further holes, which isn't counted. It would lie under the less positive charges for a Fermi level below 0.45 eV.", "In HSE06 the host traps a hole by itself, 0.11 eV from the band's edge, so a further one that a defect holds no more than 0.05 eV deeper isn't counted."]}, "run_times": ["search of many r²SCAN relaxations, four at a time, in the small cell, 8 runs (80 atoms): 310 to 1,924 s each on 16 vCPUs (AMD EPYC, Intel Xeon).", "r²SCAN relaxation, in the main cell, 13 runs: 64 to 325 s each on 8 vCPUs (AMD EPYC, Intel Xeon).", "HSE06 band edges, in the primitive cell (40 atoms): 15 s on 32 vCPUs (AMD EPYC).", "r²SCAN band edges, in the primitive cell, 2 runs (40 atoms): 7 to 12 s each on 32 vCPUs (AMD EPYC).", "HSE06 relaxation, in the main cell, 4 runs: 6 to 7 s each on one H100.", "r²SCAN relaxation, in the large cell: 54 s on 32 vCPUs (AMD EPYC).", "r²SCAN relaxation, in the large cell: 7 s on one H100.", "PBE0 relaxation, in the main cell, 2 runs: 7 s each on one H100.", "PBE0 band edges, in the primitive cell (40 atoms): 12 s on 32 vCPUs (AMD EPYC)."]}